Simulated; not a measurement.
{"formula": "AlP", "space_group": "F-43m", "property": "point defect", "of": {"defect": "interstitial P"}, "method": {"name": "r²SCAN supercell at one k-point, searched from several starting structures in PBEsol, corrected for its size, and set against HSE06's band edges, with the energies of the states that are stable or nearly so from a larger supercell of 128 atoms", "program": "VASP 6.6.1, with our DFT code for the band edges and the permittivity, and pydefect 0.10.1 for the correction", "known_error": "This sort of defect wasn't checked systematically, but donors' levels deeper than 0.1 eV were 0.4 eV from measured ones on average, and anion vacancies' 0.6 eV; formation energies were 0.5 eV off for Schottky and Frenkel pairs, nearly all in halides, and a like calculation of neutral oxygen vacancies was 0.8 eV off; those tests had no larger supercell."}, "notes": ["The remaining notes are on the crystal's structure and ground state.", "The gap in r²SCAN is typically 20 to 30% too narrow, by our tests."], "caution": "Some of these results are doubtful; see the notes after them.", "structure": {"cell": {"a": 5.479}, "sites": [["Al", "4a", 0, 0, 0], ["P", "4c", 0.25, 0.25, 0.25]], "relaxed_in": "r²SCAN", "starting_structure": "a measured one from the Crystallography Open Database"}, "values": {"host_band_gap_eV": 2.29, "stable_charges": [3, 1, 0, -1], "transition_levels": [{"charges": "+3/+1", "above_valence_band_eV": 0.1, "below_conduction_band_eV": 2.19}, {"charges": "+1/0", "above_valence_band_eV": 1.31, "below_conduction_band_eV": 0.98}, {"charges": "0/-1", "above_valence_band_eV": 1.45, "below_conduction_band_eV": 0.84}], "formation_energy_with_fermi_level_at_valence_band_top_eV": {"+3": 2.05, "+2": 2.3, "+1": 2.25, "0": 3.56, "-1": 5.01}, "formation_energy_with_fermi_level_in_mid_gap_eV": 3.39, "growth_for_these_energies": {"favours_the_defect": "most", "chemical_potentials_from_elements_at_0_K_eV": {"P": 0.0}, "in_equilibrium_with": ["elemental P"]}, "opposite_growth": {"chemical_potentials_from_elements_at_0_K_eV": {"P": -1.49}, "in_equilibrium_with": ["elemental Al"], "adds_to_formation_energy_eV": 1.49}, "unpaired_electrons": {"+3": 0, "+1": 0, "0": 1, "-1": 0}, "capture_of_a_carrier": {"charge_before": 0, "captures": "hole", "zero_phonon_line_eV": 1.31, "relaxation_energy_eV": 0.78, "mean_phonon_energy_meV": 24, "huang_rhys_factor": null, "classical_barrier_to_nonradiative_capture_eV": 0.09, "emission_peak_if_radiative_eV": 0.53, "emission_width_at_300_K_eV": 0.49}}, "ground_state": {"method": "r²SCAN", "program": "our DFT code", "energy_above_hull_meV_per_atom": 0, "magnetic_order": "none"}, "notes_on_the_results": {"notes": ["Charges from +3 to −3 were calculated, in a supercell of 54 atoms whose images lie 11.6 Å apart. There, at one mean-value k-point, away from Γ, VASP relaxed 27 defect structures with PBEsol, and then, with r²SCAN, the best at each charge that the defect held. A relaxation stops, often at its first step in the second functional, once it is predicted to gain under 4 meV more in the first or 8 meV in the second, and that gain is counted. One that runs out of steps may have up to 50 meV left. The size correction (after Kumagai and Oba) uses a static permittivity of 9.5.", "Aligned by the mean electrostatic potential, HSE06's valence-band top lies 0.32 eV below r²SCAN's, and its conduction-band bottom 0.04 eV above r²SCAN's, whose gap is 1.93 eV with the supercell's settings. Unless it is said below, a deep level stays put while those edges move, so its depth changes by that edge's shift.", "With r²SCAN, VASP also relaxed the states that are stable or nearly so in a larger supercell, of 128 atoms whose images lie 15.5 Å apart, and corrected them likewise. That changed their energies by −0.02 eV at +3, +0.07 eV at +2, −0.05 eV at +1, +0.08 eV at 0, +0.15 eV at 0 with the hole trapped and −0.01 eV at −1. The results include those changes, while the structures, the relaxation that follows a capture and any other state's energy are the first cell's. Counting from the valence-band top, the first cell alone gave (+3/+1) at 0.12 eV; (+1/0) unsettled at 1.16 eV; (0/−1) at 1.56 eV. A still larger cell might move (+1/0) and (0/−1) by up to as much again, either way.", "The level (+3/+1) takes more than one electron at once (negative U), and there the charge +2 lies 0.16 eV higher.", "At a charge of −1, it has 3 Al at 2.20 to 2.41 Å and 1 P at 2.24 Å, and one P atom has moved 1.2 Å away from it. At a charge of 0, with one unpaired electron and 65% of the atoms' spin on two P, it has 1 P at 2.14 Å and 3 Al at 2.25 to 2.49 Å, and one P atom has moved 1.1 Å away from it. At a charge of +1, it has 2 P at 2.17 to 2.31 Å and 1 Al at 2.22 Å, and one Al atom has moved 0.9 Å away from it. At a charge of +3, it has 4 P at 2.31 to 2.36 Å.", "At a charge of 0 the defect can capture a hole from the valence-band top, which frees 1.31 eV. The atoms then move, by 10.7 amu^½ Å in mass-weighted distance, and give 0.78 eV to phonons, so the emission peaks at 0.53 eV. Of that relaxation, 0.06 eV is the correction for the cell's size, mostly for the ions' polarisation beyond it. The motion and its forces are only those within the cell. By the forces that set off that motion, the phonons' mean energy is 24 meV, and so the Huang–Rhys factor is 33. That makes the band 0.32 eV wide at half its height in the cold, and 0.49 eV at 300 K. The two states' parabolas cross 0.09 eV up, which is the classical barrier to capture without light. Any error in HSE06's gap passes into these energies. Stiff modes rule the phonons' mean energy, and far softer ones the atoms' motion, so that Huang–Rhys factor can't be trusted. In our tests in GaN, this method's emission peaks were 0.15 to 0.9 eV too low.", "That near the valence-band top, and at so high a charge, (+3/+1) may not lie in the gap at all, given the error of the correction for the cell's size.", "With the Fermi level at the valence-band top, the formation energy is 9.44 eV at a charge of −2 and 12.67 eV at −3. By these runs those charges are never stable, and in a larger cell the defect may not keep them.", "The size correction reaches 2.2 eV in the first supercell, so the energy at a charge of +3 is less sure. The level (+3/+1) lies inside r²SCAN's own valence band, and would leave the gap if it moved with that edge to HSE06's. The charge 0 is stable by only 0.07 eV, which is within this method's error, so it may not be stable at all. Each charge's spin was chosen in PBEsol, at a k-point that splits degenerate levels, so a higher one may be the true one. Only the nearest neighbours are listed, so longer bonds may be left out."]}, "run_times": {"this_property": ["Our DFT code, r²SCAN single point (2 atoms, 6×6×6 k-mesh): 3 s on 4 vCPUs (Intel Xeon).", "Our DFT code, HSE06 single point with band energies (2 atoms, 6×6×6 k-mesh, bands at 2 k-points): 7 s on 16 vCPUs (Intel Xeon).", "Our DFT code, r²SCAN single point with band energies (2 atoms, 432 k-points, bands at 4 k-points): 3 s on 4 vCPUs (Intel Xeon).", "Our DFT code, r²SCAN DFPT Γ-point phonons, permittivity and Born charges with their ground state (2 atoms, 6×6×6 k-mesh, 6×6×6 k-mesh for the density and further k-points of its own for the field's response): 7 s on 4 vCPUs (Intel Xeon).", "pydefect, finite-size charge corrections, 43 runs: 2 to 3 s each on 4 vCPUs, summing to 94 s.", "Its runs, timed or not, include those on the perfect crystal, and any on an element, but not those behind its hull of competing phases."]}}